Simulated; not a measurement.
{"formula": "V3MoRu2", "space_group": "Cmmm", "property": "plasma frequency and Fermi velocity", "method": {"name": "r²SCAN", "program": "The DFT code and BoltzTraP2 26.3.1", "known_error": "In our tests on 28 metals, its plasma frequencies missed the measured ones by 13% in the median and were mostly too high, most of all in the magnets Fe and FeSn, at 1.7 and 2.6 times the measured."}, "notes": ["BoltzTraP2 interpolated the bands from 4048 irreducible k-points. The sums over the Fermi surface are at 300 K, without spin–orbit coupling. The plasma frequency is Drude's, unscreened. All electrons are taken to have one mean free path λ, which isn't calculated. Correlations that make electrons heavier are left out."], "structure": {"cell": {"a": 4.252, "b": 12.767, "c": 6.022}, "sites": [["V", "4k", 0, 0, 0.247], ["V", "8n", 0, 0.3322, 0.2467], ["Mo", "4i", 0, 0.1651, 0], ["Ru", "2b", 0.5, 0, 0], ["Ru", "2c", 0.5, 0, 0.5], ["Ru", "4j", 0, 0.1659, 0.5]], "relaxed_in": "r²SCAN", "starting_structure": "a calculated one from the Alexandria database"}, "values": {"plasma_frequency_eV": 3.77, "rms_fermi_velocity_1e5_m_per_s": 3.03, "resistivity_times_mean_free_path_1e-16_ohm_m2": 11.9, "lowest_plasma_frequency_eV": 3.64, "highest_plasma_frequency_eV": 3.89, "resistivity_times_mean_free_path_along_best_axis_1e-16_ohm_m2": 11.4, "resistivity_times_mean_free_path_along_worst_axis_1e-16_ohm_m2": 12.4}, "ground_state": {"method": "r²SCAN", "program": "dft", "energy_above_hull_meV_per_atom": 6, "magnetic_order": "none"}, "notes_on_the_results": {"notes": ["The plasma frequency is 3.89 eV along a, 3.78 along b and 3.64 along c, with a root mean square of 3.77. On their own k-mesh, these sums have 0.81 states per eV and atom at the Fermi level.", "The resistivity times λ is 11.4 × 10⁻¹⁶ Ω m² along a, 11.9 along b and 12.4 along c, with a harmonic mean of 11.9."]}, "run_times": {"this_property": ["r²SCAN single point with band energies, 14 runs (12 atoms, 270 k-points): from 13 s (bands at 88 k-points) to 30 s (bands at 810 k-points) on 16 vCPUs (AMD EPYC), summing to 5.0 min.", "BoltzTraP2, band interpolation and Boltzmann transport, 4 runs (12 atoms, 13 bands): from 5 s (88 irreducible k-points) to 14 s (1,463 irreducible k-points) on 4 vCPUs (Intel Xeon), summing to 32 s.", "BoltzTraP2, band interpolation and Boltzmann transport (12 atoms, 13 bands, 4,048 irreducible k-points): 56 s on 32 vCPUs (AMD EPYC).", "Together these used 1.9 vCPU-hours."]}}